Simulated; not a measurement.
{"formula": "TiNb3Ir4", "space_group": "P4/mmm", "property": "plasma frequency and Fermi velocity", "method": {"name": "r²SCAN", "program": "The DFT code and BoltzTraP2 26.3.1", "known_error": "In our tests on 28 metals, its plasma frequencies missed the measured ones by 13% in the median and were mostly too high, most of all in the magnets Fe and FeSn, at 1.7 and 2.6 times the measured."}, "notes": ["BoltzTraP2 interpolated the bands from 2686 irreducible k-points. The sums over the Fermi surface are at 300 K, without spin–orbit coupling. The plasma frequency is Drude's, unscreened. All electrons are taken to have one mean free path λ, which isn't calculated. Correlations that make electrons heavier are left out."], "structure": {"cell": {"a": 2.889, "c": 14.958}, "sites": [["Ti", "1a", 0, 0, 0], ["Nb", "1b", 0, 0, 0.5], ["Nb", "2g", 0, 0, 0.2437], ["Ir", "2h", 0.5, 0.5, 0.1104], ["Ir", "2h", 0.5, 0.5, 0.3723]], "relaxed_in": "r²SCAN", "starting_structure": "a calculated one from the Alexandria database"}, "values": {"plasma_frequency_eV": 5.85, "rms_fermi_velocity_1e5_m_per_s": 5.39, "resistivity_times_mean_free_path_1e-16_ohm_m2": 8.62, "lowest_plasma_frequency_eV": 4.48, "highest_plasma_frequency_eV": 6.43, "resistivity_times_mean_free_path_along_best_axis_1e-16_ohm_m2": 7.16, "resistivity_times_mean_free_path_along_worst_axis_1e-16_ohm_m2": 14.6}, "ground_state": {"method": "r²SCAN", "program": "dft", "energy_above_hull_meV_per_atom": 5, "magnetic_order": "none"}, "notes_on_the_results": {"notes": ["The plasma frequency is 6.43 eV in the ab plane and 4.48 along c, with a root mean square of 5.85. On their own k-mesh, these sums have 0.70 states per eV and atom at the Fermi level.", "The resistivity times λ is 7.16 × 10⁻¹⁶ Ω m² in the ab plane and 14.6 along c, with a harmonic mean of 8.62."]}, "run_times": {"this_property": ["r²SCAN single point with band energies, 2 runs (8 atoms, 392 k-points): 14 s (bands at 77 k-points) and 19 s (bands at 162 k-points) on 4 vCPUs (AMD EPYC).", "r²SCAN single point with band energies, 9 runs (8 atoms, 392 k-points): from 10 s (bands at 320 k-points) to 18 s (bands at 895 k-points) on 16 vCPUs (AMD EPYC), summing to 2.2 min.", "BoltzTraP2, band interpolation and Boltzmann transport, 5 runs (8 atoms, 13 bands): from 10 s (77 irreducible k-points) to 69 s (2,686 irreducible k-points) on 4 vCPUs (AMD EPYC), summing to 2.2 min.", "Together these used 46 vCPU-minutes."]}}